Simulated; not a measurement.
{"formula": "Ba2CdSe3", "space_group": "Pnma", "property": "dielectric response", "method": {"name": "r²SCAN perturbation theory for the field, and r²SCAN+rVV10 finite displacements for the vibrations, at 0 K", "program": "dft", "known_error": "In our tests against measurements, in r²SCAN, electronic permittivities of main-group and closed-shell compounds were typically 4% too high (65 crystals), and static ones under 20 were 4% off (85, mostly measured at room temperature)."}, "notes": ["The indices and the reflectance, at normal incidence, hold well below the gap and above the vibrations, and the polarisability is by Clausius and Mossotti's relation. A single permittivity is a mean over directions, and the single index and the reflectance follow from the mean electronic permittivity. The principal indices are listed lowest first, and the birefringence is their spread.", "Tensors have x along a and y in the plane of a and b, and a Born tensor is that of the atom at its site's listed position, with a row for each direction of the field. An element's sites are numbered in the structure's order.", "The listed frequencies are harmonic, at Γ and transverse, with each degenerate set given once. Stability away from Γ wasn't calculated.", "The remaining notes are on the crystal's structure and ground state.", "The gap in r²SCAN+rVV10 is typically 20 to 30% too narrow, by our tests."], "structure": {"cell": {"a": 9.241, "b": 4.5, "c": 17.914}, "sites": [["Ba", "4c", 0.0763, 0.25, 0.2143], ["Ba", "4c", 0.2405, 0.25, 0.9595], ["Cd", "4c", 0.1251, 0.25, 0.6332], ["Se", "4c", 0.0137, 0.25, 0.4039], ["Se", "4c", 0.1889, 0.25, 0.7772], ["Se", "4c", 0.3835, 0.25, 0.5718]], "relaxed_in": "r²SCAN+rVV10", "starting_structure": "a measured one from the Crystallography Open Database"}, "values": {"static_permittivity": 12.4, "electronic_permittivity": 5.61, "ionic_permittivity": 6.8, "refractive_index": 2.37, "principal_refractive_indices": [2.356, 2.356, 2.395], "birefringence": 0.039, "reflectance_below_the_gap": 0.165, "electronic_polarisability_Å3_per_formula_unit": 26.9, "static_permittivity_tensor": [[12.4, 0, 0], [0, 12.2, 0], [0, 0, 12.7]], "electronic_permittivity_tensor": [[5.55, 0, 0], [0, 5.74, 0], [0, 0, 5.55]], "born_charges_e": [{"site": "Ba1", "mean": 2.54, "tensor": [[2.51, 0, -0.31], [0, 2.85, 0], [-0.43, 0, 2.25]]}, {"site": "Ba2", "mean": 2.75, "tensor": [[2.89, 0, -0.05], [0, 2.36, 0], [-0.13, 0, 3.0]]}, {"site": "Cd", "mean": 2.01, "tensor": [[1.83, 0, 0], [0, 2.31, 0], [-0.04, 0, 1.88]]}, {"site": "Se1", "mean": -2.43, "tensor": [[-2.23, 0, -0.19], [0, -3.08, 0], [-0.13, 0, -2.0]]}, {"site": "Se2", "mean": -2.43, "tensor": [[-2.34, 0, 0.03], [0, -2.25, 0], [-0.06, 0, -2.72]]}, {"site": "Se3", "mean": -2.42, "tensor": [[-2.67, 0, 0.06], [0, -2.2, 0], [0.07, 0, -2.41]]}], "infrared_active_frequencies_cm-1": [38, 54, 55, 64, 70, 71, 75, 81, 83, 86, 86, 95, 97, 105, 109, 114, 119, 121, 140, 150, 154, 157, 169, 172, 178, 186, 187], "permittivity_that_each_adds": [0.01, 0.01, 0.01, 0.0, 0.0, 0.01, 0.58, 0.01, 0.02, 0.11, 0.28, 1.04, 0.13, 0.13, 0.01, 1.56, 0.99, 0.69, 0.17, 0.0, 0.0, 0.22, 0.44, 0.07, 0.05, 0.1, 0.15], "other_optical_frequencies_cm-1": [32, 33, 36, 52, 54, 54, 57, 57, 59, 64, 65, 67, 68, 70, 78, 79, 80, 86, 89, 93, 98, 98, 100, 106, 106, 109, 112, 114, 116, 121, 127, 130, 140, 154, 157, 169, 173, 173, 174, 191, 193, 202], "highest_polar_longitudinal_frequency_cm-1": 204}, "ground_state": {"method": "r²SCAN+rVV10", "program": "dft", "energy_above_hull_meV_per_atom": 0, "magnetic_order": "none"}, "notes_on_the_results": {"notes": ["Of the 6.80 that the ions add to the mean permittivity, 1.56 comes from the vibration at 114 cm⁻¹ (kinetic energy 63% Se and 37% Ba), 1.04 from that at 95 cm⁻¹ (63% Ba and 33% Se) and 0.99 from that at 119 cm⁻¹ (68% Se and 31% Ba). The lowest vibration that adds 0.1 or more is at 75 cm⁻¹ (83% Se), and adds 0.58. The polar vibrations' mean frequency, weighted by what each adds and taken over inverse squares, is 108 cm⁻¹.", "The lowest optical vibration's kinetic energy is 53% Ba, 34% Se and 14% Cd, and the highest one's 68% Se and 26% Cd.", "The structure's symmetry forbids piezoelectricity."]}, "run_times": {"this_property": ["r²SCAN+rVV10 finite-difference Γ-point phonons with their ground state (24 atoms, 30 k-points): 6.0 min on 16 vCPUs (Intel Xeon).", "r²SCAN DFPT permittivity and Born charges with their ground state (24 atoms, 30 k-points, further k-points of its own for the field's response): 9 s on one H100 GPU.", "Together these used 97 vCPU-minutes and 9 s of an H100."]}}